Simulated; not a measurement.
{"formula": "CsCeS2", "space_group": "P6_3/mmc", "property": "refractive index and optical absorption", "method": {"name": "r²SCAN+rVV10 by independent particles, moved to HSE06's gap, without excitons, local fields, phonons or spin–orbit coupling", "program": "dft", "known_error": "We have no test on magnets, and in our tests on 54 other crystals with direct gaps over 1.2 eV, it missed the refractive index measured below the gap by 3% on average."}, "notes": ["Spin–orbit coupling, which is left out, splits a partly filled f shell, and may change the gap and this spectrum markedly.", "The onsets share the error of HSE06's gap. We have no test on such magnets, and in our tests on 44 magnetic insulators of 3d metals HSE06 missed the measured gap by 0.7 eV on average.", "The remaining notes are on the crystal's structure and ground state.", "r²SCAN leaves the 4f electron of trivalent Ce at the Fermi level, which can make an insulator a metal. A partly filled 4f shell has several states in r²SCAN, and a calculation can end in one that is up to 0.1 eV per atom above the lowest.", "Beside the open 4f shell of trivalent Ce, Eu or Yb, the gap in r²SCAN+rVV10 usually opens at the 4f levels, and was 4 to 8 times too narrow in our tests on five oxides.", "r²SCAN+rVV10 can choose the wrong magnetic order, or give one to a crystal that really has none."], "caution": "Some of these results are doubtful; see the notes after them.", "values": {"refractive_index_at_long_wavelengths": 2.02, "electronic_permittivity": 4.07, "refractive_index_at_589_nm": 2.08, "refractive_index_at_589_nm_by_polarisation": {"across c": 2.11, "along c": 2.02}, "birefringence_at_long_wavelengths": 0.07, "birefringence_at_589_nm": 0.085, "abbe_number": 20, "onset_of_direct_absorption_at_1_per_μm_eV": 2.91, "onset_above_band_gap_eV": 0.05, "onset_of_direct_absorption_at_10_per_μm_eV": 5.33, "direct_absorption_at_589_nm_per_μm": 0, "efficiency_of_an_ideal_solar_cell_0.5_μm_thick_by_direct_absorption_percent": 4.9}, "structure": {"cell": {"a": 4.254, "c": 16.024}, "sites": [["Cs", "2c", "1/3", "2/3", 0.25], ["Ce", "2a", 0, 0, 0], ["S", "4f", "1/3", "2/3", 0.5941]], "relaxed_in": "r²SCAN+rVV10", "starting_structure": "a calculated one from the Open Quantum Materials Database"}, "ground_state": {"method": "r²SCAN+rVV10", "program": "dft", "energy_above_hull_meV_per_atom": 0, "magnetic_order": "ferromagnetic", "kind_of_order_is_decided_in_this_method": false}, "notes_on_the_results": {"notes": ["Every transition is moved up by 2.16 eV, which makes the least direct gap 2.87 eV, as in HSE06. That is also its band gap, to within 0.02 eV.", "The transition across r²SCAN+rVV10's least direct gap, at M, is weak: its Kane energy 2|p|²/m is 0.04 eV, as a mean over polarisations (0.05 across c and 0.01 along c). That is summed over the 2 transitions within about 0.03 eV of the lowest. The first transition at that point whose mean Kane energy is 1 eV or more lies 2.32 eV higher.", "Some polarisation reaches 1 per μm at 2.90 eV, and at 3.05 eV all of them do, a spread of 0.15 eV. By axis, it is first reached at 2.90 eV across c and 3.05 eV along c.", "Up to 10 eV, the mean ε₂, smoothed by 0.1 eV, has peaks of 0.52 at 3.1 eV, 5.2 at 6.3 eV and 8.5 at 8.8 eV.", "Sunlight (AM1.5G) offers 2.7 mA/cm² above the band gap of 2.86 eV, of which a film 500 nm thick on a mirror, with no reflection at its front, absorbs 2.1. With only the radiative loss of a perfect absorber with that gap, a film's efficiency would be 4.9%. That is as uncertain as the absorption near the edge.", "The shift exceeds the gap that it corrects, so the strength of the absorption near the edge is uncertain. Where that absorption is strong, the index is uncertain too, even at long wavelengths. In a magnet one shift for all transitions is crude, and those within an ion's own shell, which colour many such crystals, are missing. r²SCAN+rVV10 misplaces the f levels of Ce, so the transitions from or to them are unreliable.", "The remaining notes are on the crystal's structure and ground state.", "The magnetic order is undecided, since the lowest states are too close to rank with confidence.", "The gap depends on the order: in r²SCAN+rVV10 and on the same k-points, another state, with opposed spins and no net moment, has a gap that is 0.06 eV wider."]}, "run_times": {"this_property": ["HSE06 single point with band energies (8 atoms, 50 k-points, bands at 4 k-points, spin-polarised): 2.4 min on 16 vCPUs (Intel Xeon).", "r²SCAN+rVV10 single point with independent-particle optics, 2 runs (8 atoms, 243 k-points, spin-polarised): 76 s (1 k-point for the optics, 38 empty bands) and 14 min (69 empty bands, k·p interpolation between the k-points) on 4 vCPUs (Intel Xeon).", "Together these used 1.7 vCPU-hours."]}}